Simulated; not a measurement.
{"formula": "BP", "space_group": "F-43m", "property": "sound speeds, the Debye temperature, and rough estimates of the thermal conductivity", "method": {"name": "Christoffel's equation for sound, starting from the crystal as relaxed in LDA", "program": "dft", "run_in": "LDA", "by_quantity": ["Debye temperature, longitudinal speed of sound, transverse speed of sound: LDA, from the elastic constants"], "in_general": "The elastic constants, from strained cells in the ground state's own method, give the speeds and the Debye temperature. Cahill's model gives the conductivity of a glass, and Slack's formula a rough one for the crystal, with no scattering calculated and the anharmonicity guessed from Poisson's ratio. In our test on 51 measured crystals, with r²SCAN's elastic constants, Slack's was typically off by a factor of 2.6, either way. The ground state's own program gives the stresses. Our own scripts fit the elastic constants to them, and apply the published formulas."}, "values": {"longitudinal_sound_speed_of_a_polycrystal_in_km/s": 11.43, "shear_sound_speed_of_a_polycrystal_in_km/s": 7.42, "Debye_mean_of_the_sound_speeds_in_km/s": 8.11, "highest_sound_speed_in_any_direction_in_km/s": 11.91, "lowest_sound_speed_in_any_direction_in_km/s": 6.68, "acoustic_impedance_of_a_polycrystal_in_MRayl": 35.0, "Debye_temperature_from_the_elastic_constants_in_K": 1076, "least_lattice_thermal_conductivity_at_300_K_by_Cahill's_model_in_W/(m_K)": 1.66, "lattice_thermal_conductivity_at_300_K_by_Slack's_formula_in_W/(m_K)": 361.6}, "structure": {"cell": {"a": 4.491}, "sites": [["B", "4a", 0, 0, 0], ["P", "4c", 0.25, 0.25, 0.25]], "relaxed_in": "LDA", "starting_structure": "a measured one from the Crystallography Open Database"}, "notes_on_the_results": {"notes": ["Sound, from the elastic constants by the DFT code's LDA: in a polycrystal 11.43 km/s lengthwise and 7.42 in shear, from a bulk modulus of 176 GPa, a shear modulus of 169 GPa and a density of 3.06 g/cm³. Its acoustic impedance is 35.0 MRayl.", "The three waves' speeds in km/s are 10.81, 7.96 and 7.96 along a. Over all directions they range from 6.68 to 11.91.", "Debye temperature: 1076 K, from a mean speed of 8.11 km/s, which is over the single crystal's directions and weights the slowest waves most.", "Cahill's model gives 1.66 W/(m K) at 300 K for the conductivity that its lattice would have as a glass, which is roughly the least that it could have.", "Slack's formula gives 360 W/(m K) at 300 K, for 2 atoms in the primitive cell and a Grüneisen parameter of 1.07, which is only guessed from Poisson's ratio, 0.14. No scattering of phonons was calculated."]}, "run_times": {"this_calculation": ["LDA relaxation in a fixed cell for the elastic constants, 2 runs (2 atoms, 9×9×9 k-mesh, 3 steps): 3 s each on 4 vCPUs (Intel Xeon)."]}}